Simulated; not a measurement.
{"material": "CuZn(110) on ZnO(11−20) (wurtzite structure)", "family": "metal films on oxides and halides", "design": {"metal": "CuZn(110)", "substrate": "ZnO(11-20)"}, "interface": "CuZn(110) on ZnO(11−20) (wurtzite structure)", "metal_structure": "caesium chloride", "model": "A clean film on a clean face, at 0 K. It is strained to a common cell with at least six of its atoms to a layer, and never to a smaller one or a multiple of that, even where the two lattices match, so it usually meets the face at many different sites. The work of adhesion is the work to part them, or twice the metal's surface energy if that is less. The contact angle follows from it by the Young–Dupré equation.", "method": "r²SCAN+rVV10 with PAW at 450 eV, in the DFT code. The learned potential PET-MAD searched for the face's reconstruction and the film's placing, and DFT relaxed the lowest that it found, with the ceramic's lower half held and the film's outer layers rigid. There is no dipole correction. Each material's crystal and surface energy, and an insulator's band edges, were calculated once beforehand, and aren't among this design's timed runs.", "check_against_measurements": {"summary": "The work of adhesion was compared with published wetting, mostly read at second hand (Harding 1970, Ogino 1973, Li 1992, Gladkikh 2015, and others). Nearly all is of liquid drops, whose works were divided by 0.78, the median ratio of the liquids' measured tensions to the calculated surface energies. On 46 pairs, changes were 0.73 J/m² off, against 0.84 for predicting none, but changes of substrate alone were no better than predicting none, and Fe, Co and Ni on silica came out about 1 J/m² too low. So the least change is supported only for a change of metal. A single contact angle, fitted to all pairs, does better, at 0.60. Pairs that reacted in the laboratory were left out, though some are allowed here, such as Ti on MgO. The angle was not scored, and the height and the barrier are unchecked. Three pairs that were found later, on Y₂O₃ and BaTiO₃, were missed by 0.4 to 0.6 J/m², and leave those figures nearly as they are. Only 16 of the listed crystals were compared, so the rest are unchecked, as are films of Sb, Bi and compounds.", "properties": {"work of adhesion": {"bar": "missed, with an error in a change of 0.73 J/m² where at most 0.45 was allowed, and 73% of signs right where 80% were needed", "least_change_taken_as_resolved": "0.8 J/m²"}}, "failed": {"a work of adhesion's change between two substrates": "an error in a change of 0.68 J/m², against a bar of 0.45 and 0.60 for predicting no change"}}, "known_limit": "The work to part is the strained film's, while the metal's surface energy is the unstrained one. The contact angle, the cap on the work of adhesion and any interface energy therefore mix the two, and may be biased where the strain changes the film's area by over 5%, as it does in this cell. The size of that bias wasn't calculated.", "warnings": ["A barrier below about 1 eV may be no barrier at all, since r²SCAN's Fermi level stops near its own conduction edge, which lies up to 0.8 eV below HSE06's.", "The film is perfectly ordered, and none of its elements is let gather at a face. Its contact angle is only formal."], "work_of_adhesion_J_per_m2": 1.28, "work_to_part_J_per_m2": 1.28, "work_to_part_before_sides_relax_J_per_m2": 2.08, "work_to_part_by_PET_MAD_J_per_m2": 1.01, "given_back_as_sides_relax_J_per_m2": {"film": 0.24, "ceramic": 0.56}, "contact_angle_degrees": 102, "metal_surface_energy_J_per_m2": 1.61, "ceramic_surface_energy_mean_of_both_faces_J_per_m2": 1.36, "first_layer_above_highest_ceramic_atom_angstrom": 2.12, "first_layer_to_nearest_ceramic_atom": {"Cu–Zn": {"least_angstrom": 2.59, "mean_angstrom": 2.82, "film_atoms": 8, "film_atoms_near_the_least": 5, "near_means_within_angstrom": 0.35}, "Cu–O": {"least_angstrom": 2.74, "mean_angstrom": 3.08, "film_atoms": 8, "film_atoms_near_the_least": 4, "near_means_within_angstrom": 0.35}, "Zn–Zn": {"least_angstrom": 2.47, "mean_angstrom": 2.57, "film_atoms": 8, "film_atoms_near_the_least": 8, "near_means_within_angstrom": 0.35}, "Zn–O": {"least_angstrom": 1.98, "mean_angstrom": 2.4, "film_atoms": 8, "film_atoms_near_the_least": 6, "near_means_within_angstrom": 0.35}}, "in_the_top_angstrom_of_a_cell_of_the_bare_face": "2 O and 2 Zn", "area_angstrom2": 87.1, "film_principal_strains": [-0.0389, -0.0519], "angle_as_laid_between_film_shortest_in_plane_bond_and_face_shortest_repeat_degrees": 35.6, "k_mesh": [5, 2, 1], "electron_barrier_with_HSE06_edges_eV": 0.3, "ceramic_HSE06_gap_on_its_mesh_eV": 2.56, "barrier_range_over_the_middle_atoms_eV": 0.17, "barrier_definition": "The bulk's HSE06 conduction edge, lined up on the electrostatic potential at the slab's middle atoms, less the slab's r²SCAN+rVV10 Fermi level. The range is the span of those atoms' line-ups. That span is between single sites of a thin, relaxed slab, and isn't the mean's error. In 173 test designs the innermost atoms alone moved the mean by at most about 0.25 eV.", "bulk_HSE06_and_r2SCAN_edges_seconds_on_16_CPUs": 14, "crystals": ["CuZn is indexed in Pm-3m, with a = 2.906 Å, as DFT relaxed it. It started from the Crystallography Open Database's entry 9008814, which PET-MAD relaxed first."], "structure_relaxed_by_PET_MAD": {"cell_angstrom": [[-5.586, 0.0, 0.0], [0.0, -15.586, 0.0], [0.0, 0.0, 27.845]], "elements": ["Zn", "Zn", "Zn", "Zn", "Zn", "Zn", "O", "O", "O", "O", "O", "O", "Zn", "Zn", "Zn", "Zn", "Zn", "Zn", "O", "O", "O", "O", "O", "O", "Zn", "Zn", "Zn", "Zn", "Zn", "Zn", "O", "O", "O", "O", "O", "O", "Zn", "Zn", "Zn", "O", "O", "O", "Zn", "Zn", "Zn", "O", "O", "O", "Zn", "Zn", "Zn", "O", "O", "O", "Zn", "Zn", "Zn", "O", "O", "O", "Zn", "Zn", "Zn", "Zn", "Zn", "Zn", "O", "O", "O", "O", "O", "O", "Zn", "Zn", "Zn", "Zn", "Zn", "Zn", "Zn", "Zn", "Cu", "Cu", "Cu", "Cu", "Cu", "Cu", "Cu", "Cu", "Zn", "Zn", "Zn", "Zn", "Zn", "Zn", "Zn", "Zn", "Cu", "Cu", "Cu", "Cu", "Cu", "Cu", "Cu", "Cu", "Zn", "Zn", "Zn", "Zn", "Zn", "Zn", "Zn", "Zn", "Cu", "Cu", "Cu", "Cu", "Cu", "Cu", "Cu", "Cu", "Zn", "Zn", "Zn", "Zn", "Zn", "Zn", "Zn", "Zn", "Cu", "Cu", "Cu", "Cu", "Cu", "Cu", "Cu", "Cu"], "positions_angstrom": [[-3.511, -5.309, 5.737], [-3.511, -0.114, 5.737], [-3.511, -10.504, 5.737], [-2.074, -7.906, 5.732], [-2.074, -2.711, 5.732], [-2.074, -13.102, 5.732], [-3.763, -7.137, 5.5], [-3.763, -1.941, 5.5], [-3.763, -12.332, 5.5], [-1.825, -9.733, 5.5], [-1.825, -4.538, 5.5], [-1.825, -14.929, 5.5], [-0.907, -5.173, 7.08], [-0.907, -15.564, 7.08], [-0.907, -10.369, 7.08], [-4.68, -7.77, 7.082], [-4.68, -2.575, 7.082], [-4.68, -12.966, 7.082], [-0.948, -7.146, 7.118], [-0.948, -1.95, 7.118], [-0.948, -12.341, 7.118], [-4.639, -9.743, 7.119], [-4.639, -4.547, 7.119], [-4.639, -14.938, 7.119], [-3.724, -5.197, 8.748], [-3.724, -0.002, 8.748], [-3.724, -10.393, 8.748], [-1.862, -7.795, 8.748], [-1.862, -2.6, 8.748], [-1.862, -12.991, 8.748], [-3.724, -7.169, 8.748], [-3.724, -1.973, 8.748], [-3.724, -12.364, 8.748], [-1.862, -9.767, 8.748], [-1.862, -4.571, 8.748], [-1.862, -14.962, 8.748], [-0.925, -5.21, 10.344], [-0.908, 0.024, 10.354], [-0.982, -10.387, 10.383], [-0.975, -7.182, 10.413], [-0.869, -1.948, 10.29], [-0.95, -12.374, 10.398], [-4.682, -7.773, 10.353], [-4.61, -2.595, 10.378], [-4.666, -12.999, 10.345], [-4.72, -9.743, 10.291], [-4.643, -4.58, 10.391], [-4.615, -14.971, 10.409], [-3.698, -5.27, 11.965], [-3.713, -15.561, 12.072], [-3.785, -10.348, 11.867], [-3.783, -7.234, 12.048], [-3.656, -1.965, 12.016], [-3.726, -12.321, 11.959], [-1.883, -7.772, 12.075], [-1.811, -2.555, 11.861], [-1.899, -13.057, 11.974], [-1.938, -9.764, 12.023], [-1.875, -4.527, 11.95], [-1.815, -15.023, 12.044], [-0.947, -4.896, 13.589], [-0.826, -0.031, 13.642], [-1.175, -10.521, 13.649], [-4.772, -7.826, 13.653], [-4.419, -2.722, 13.64], [-4.656, -12.693, 13.599], [-0.975, -6.943, 13.606], [-0.661, -1.989, 13.336], [-1.045, -12.516, 13.669], [-4.943, -9.78, 13.33], [-4.566, -4.71, 13.642], [-4.633, -14.736, 13.595], [-1.62, -10.01, 16.071], [-1.506, -6.406, 15.479], [-1.54, -2.302, 15.049], [-1.491, -13.733, 15.308], [-4.128, -10.098, 15.072], [-4.212, -5.902, 15.297], [-4.164, -2.218, 16.083], [-4.208, -14.225, 15.497], [-3.092, -12.004, 16.035], [-3.144, -8.089, 16.037], [-2.65, -4.154, 16.048], [-2.605, -0.35, 16.061], [0.046, -11.866, 16.125], [0.054, -8.227, 16.164], [-0.213, -4.105, 16.131], [-0.222, -0.396, 16.168], [-1.501, -11.993, 18.148], [-1.51, -8.032, 18.135], [-1.472, -4.292, 18.283], [-1.473, -0.205, 18.31], [-4.27, -12.075, 18.272], [-4.268, -7.997, 18.3], [-4.253, -4.198, 18.154], [-4.245, -0.249, 18.145], [-2.952, -10.027, 18.156], [-2.913, -6.118, 17.554], [-2.791, -2.238, 18.153], [-2.827, -13.93, 17.576], [-0.041, -10.027, 18.062], [-0.039, -6.136, 17.554], [-0.14, -2.237, 18.044], [-0.109, -13.915, 17.566], [-1.478, -10.035, 20.289], [-1.478, -6.138, 20.289], [-1.478, -2.242, 20.289], [-1.478, -13.931, 20.289], [-4.271, -10.035, 20.289], [-4.271, -6.138, 20.289], [-4.271, -2.242, 20.289], [-4.271, -13.931, 20.289], [-2.874, -11.983, 20.289], [-2.874, -8.086, 20.289], [-2.874, -4.19, 20.289], [-2.874, -0.293, 20.289], [-0.081, -11.983, 20.289], [-0.081, -8.086, 20.289], [-0.081, -4.19, 20.289], [-0.081, -0.293, 20.289], [-1.478, -11.983, 22.344], [-1.478, -8.086, 22.344], [-1.478, -4.19, 22.344], [-1.478, -0.293, 22.344], [-4.271, -11.983, 22.344], [-4.271, -8.086, 22.344], [-4.271, -4.19, 22.344], [-4.271, -0.293, 22.344], [-2.874, -10.035, 22.344], [-2.874, -6.138, 22.344], [-2.874, -2.242, 22.344], [-2.874, -13.931, 22.344], [-0.081, -10.035, 22.344], [-0.081, -6.138, 22.344], [-0.081, -2.242, 22.344], [-0.081, -13.931, 22.344]]}, "structure_relaxed_by_DFT": {"cell_angstrom": [[-5.586, 0.0, 0.0], [0.0, -15.586, 0.0], [0.0, 0.0, 27.845]], "elements": ["Zn", "Zn", "Zn", "Zn", "Zn", "Zn", "O", "O", "O", "O", "O", "O", "Zn", "Zn", "Zn", "Zn", "Zn", "Zn", "O", "O", "O", "O", "O", "O", "Zn", "Zn", "Zn", "Zn", "Zn", "Zn", "O", "O", "O", "O", "O", "O", "Zn", "Zn", "Zn", "O", "O", "O", "Zn", "Zn", "Zn", "O", "O", "O", "Zn", "Zn", "Zn", "O", "O", "O", "Zn", "Zn", "Zn", "O", "O", "O", "Zn", "Zn", "Zn", "Zn", "Zn", "Zn", "O", "O", "O", "O", "O", "O", "Zn", "Zn", "Zn", "Zn", "Zn", "Zn", "Zn", "Zn", "Cu", "Cu", "Cu", "Cu", "Cu", "Cu", "Cu", "Cu", "Zn", "Zn", "Zn", "Zn", "Zn", "Zn", "Zn", "Zn", "Cu", "Cu", "Cu", "Cu", "Cu", "Cu", "Cu", "Cu", "Zn", "Zn", "Zn", "Zn", "Zn", "Zn", "Zn", "Zn", "Cu", "Cu", "Cu", "Cu", "Cu", "Cu", "Cu", "Cu", "Zn", "Zn", "Zn", "Zn", "Zn", "Zn", "Zn", "Zn", "Cu", "Cu", "Cu", "Cu", "Cu", "Cu", "Cu", "Cu"], "positions_angstrom": [[-3.511, -5.309, 5.737], [-3.511, -0.114, 5.737], [-3.511, -10.504, 5.737], [-2.074, -7.906, 5.732], [-2.074, -2.711, 5.732], [-2.074, -13.102, 5.732], [-3.763, -7.137, 5.5], [-3.763, -1.941, 5.5], [-3.763, -12.332, 5.5], [-1.825, -9.733, 5.5], [-1.825, -4.538, 5.5], [-1.825, -14.929, 5.5], [-0.907, -5.173, 7.08], [-0.907, -15.564, 7.08], [-0.907, -10.369, 7.08], [-4.68, -7.77, 7.082], [-4.68, -2.575, 7.082], [-4.68, -12.966, 7.082], [-0.948, -7.146, 7.118], [-0.948, -1.95, 7.118], [-0.948, -12.341, 7.118], [-4.639, -9.743, 7.119], [-4.639, -4.547, 7.119], [-4.639, -14.938, 7.119], [-3.724, -5.197, 8.748], [-3.724, -0.002, 8.748], [-3.724, -10.393, 8.748], [-1.862, -7.795, 8.748], [-1.862, -2.6, 8.748], [-1.862, -12.991, 8.748], [-3.724, -7.169, 8.748], [-3.724, -1.973, 8.748], [-3.724, -12.364, 8.748], [-1.862, -9.767, 8.748], [-1.862, -4.571, 8.748], [-1.862, -14.962, 8.748], [-0.927, -5.211, 10.359], [-0.912, 0.019, 10.368], [-0.975, -10.388, 10.389], [-0.977, -7.181, 10.402], [-0.878, -1.949, 10.284], [-0.952, -12.374, 10.386], [-4.682, -7.776, 10.365], [-4.619, -2.596, 10.384], [-4.667, -13.003, 10.356], [-4.716, -9.744, 10.282], [-4.644, -4.582, 10.382], [-4.618, -14.972, 10.398], [-3.707, -5.268, 11.98], [-3.729, -15.557, 12.093], [-3.779, -10.34, 11.877], [-3.78, -7.233, 12.036], [-3.676, -1.96, 12.004], [-3.728, -12.316, 11.951], [-1.878, -7.767, 12.091], [-1.827, -2.546, 11.87], [-1.898, -13.057, 11.98], [-1.929, -9.755, 12.003], [-1.88, -4.522, 11.945], [-1.829, -15.023, 12.031], [-0.953, -4.895, 13.591], [-0.856, -0.029, 13.653], [-1.165, -10.52, 13.629], [-4.759, -7.825, 13.657], [-4.45, -2.726, 13.624], [-4.664, -12.693, 13.592], [-0.966, -6.932, 13.599], [-0.691, -1.984, 13.34], [-1.048, -12.505, 13.653], [-4.926, -9.776, 13.336], [-4.574, -4.709, 13.641], [-4.658, -14.725, 13.593], [-1.59, -10.004, 16.008], [-1.509, -6.375, 15.5], [-1.546, -2.294, 15.099], [-1.485, -13.749, 15.329], [-4.144, -10.091, 15.124], [-4.228, -5.944, 15.331], [-4.129, -2.207, 16.017], [-4.212, -14.177, 15.521], [-3.058, -12.009, 16.031], [-3.118, -8.081, 16.032], [-2.654, -4.198, 16.016], [-2.597, -0.297, 16.029], [0.063, -11.917, 16.082], [0.07, -8.167, 16.123], [-0.202, -4.123, 16.089], [-0.211, -0.372, 16.132], [-1.49, -11.956, 18.075], [-1.502, -8.073, 18.065], [-1.468, -4.267, 18.233], [-1.467, -0.226, 18.257], [-4.273, -12.058, 18.233], [-4.271, -8.011, 18.255], [-4.246, -4.167, 18.074], [-4.236, -0.284, 18.067], [-2.976, -10.028, 18.034], [-2.9, -6.124, 17.631], [-2.765, -2.239, 18.051], [-2.832, -13.921, 17.655], [-0.008, -10.026, 17.948], [-0.05, -6.126, 17.633], [-0.146, -2.239, 17.937], [-0.102, -13.92, 17.643], [-1.474, -10.034, 20.202], [-1.474, -6.138, 20.202], [-1.474, -2.241, 20.202], [-1.474, -13.931, 20.202], [-4.267, -10.034, 20.202], [-4.267, -6.138, 20.202], [-4.267, -2.241, 20.202], [-4.267, -13.931, 20.202], [-2.871, -11.983, 20.202], [-2.871, -8.086, 20.202], [-2.871, -4.189, 20.202], [-2.871, -0.293, 20.202], [-0.078, -11.983, 20.202], [-0.078, -8.086, 20.202], [-0.078, -4.189, 20.202], [-0.078, -0.293, 20.202], [-1.474, -11.983, 22.257], [-1.474, -8.086, 22.257], [-1.474, -4.189, 22.257], [-1.474, -0.293, 22.257], [-4.267, -11.983, 22.257], [-4.267, -8.086, 22.257], [-4.267, -4.189, 22.257], [-4.267, -0.293, 22.257], [-2.871, -10.034, 22.257], [-2.871, -6.138, 22.257], [-2.871, -2.241, 22.257], [-2.871, -13.931, 22.257], [-0.078, -10.034, 22.257], [-0.078, -6.138, 22.257], [-0.078, -2.241, 22.257], [-0.078, -13.931, 22.257]]}, "run_times": ["search of a film's placings with PET-MAD (136 atoms): 117 s on 16 vCPUs (AMD EPYC).", "r²SCAN+rVV10 relaxation of a slab, 5 runs (64 to 136 atoms): 120 to 616 s each on 16 vCPUs (AMD EPYC, Intel Xeon).", "r²SCAN+rVV10 levels of a slab (136 atoms): 174 s on 16 vCPUs (Intel Xeon)."]}